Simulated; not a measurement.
{"formula": "C14H8CuN8", "space_group": "Cc", "property": "band gap", "method": {"name": "HSE06, without phonons or spin–orbit coupling", "program": "dft", "known_error": "In our tests on 44 magnetic insulators of 3d metals, HSE06 missed the measured gap, mostly an edge of absorption, by 0.7 eV on average, and was usually too wide."}, "notes": ["HSE06's band edges were sought on its k-mesh, at points where the ground state's bands lie at or near their edges, and where its own levels pointed to a narrower gap. So a place that symmetry doesn't fix is usually taken from those bands, and is only rough.", "Excitations within a partly filled d shell can absorb light far below this gap.", "Coordinates of k are in the reciprocal axes of the conventional cell.", "The remaining notes are on the crystal's structure and ground state.", "r²SCAN+rVV10 can choose the wrong magnetic order, or give one to a crystal that really has none."], "caution": "The crystal's structure or ground state is in some doubt; see the notes after the results.", "values": {"band_gap_eV": 3.67, "gap_type": "direct", "valence_top_at": "near k = (0.3, 0, 0)", "conduction_bottom_at": "near k = (0.3, 0, 0)", "least_direct_gap_eV": 3.67, "sizes_of_the_largest_moments_within_atomic_spheres_μB": {"Cu": 0.75}}, "structure": {"cell": {"a": 8.509, "b": 17.388, "c": 9.834, "beta": 113.76}, "sites": [["Cu", "4a", -0.0003, 0.1871, -0.0068], ["C", "4a", -0.0024, 0.2297, 0.3442], ["C", "4a", 0.0279, 0.0963, 0.7289], ["C", "4a", 0.0403, 0.0222, 0.1251], ["C", "4a", 0.054, 0.4318, 0.0272], ["C", "4a", 0.0881, 0.3537, 0.026], ["C", "4a", 0.1499, 0.3908, 0.7378], ["C", "4a", 0.146, 0.3723, 0.3792], ["C", "4a", 0.1747, 0.2395, 0.4015], ["C", "4a", 0.2553, 0.0993, 0.4425], ["C", "4a", 0.2988, 0.1764, 0.4439], ["C", "4a", 0.3853, 0.0447, 0.486], ["C", "4a", 0.396, 0.1779, 0.1343], ["C", "4a", 0.3933, 0.2056, 0.8047], ["C", "4a", 0.4686, 0.1334, 0.8218], ["N", "4a", 0.0085, 0.0845, 0.0783], ["N", "4a", 0.059, 0.3295, 0.6829], ["N", "4a", 0.0964, 0.0447, 0.6763], ["N", "4a", 0.2486, 0.4406, 0.7906], ["N", "4a", 0.2456, 0.31, 0.4193], ["N", "4a", 0.2498, 0.1936, 0.0867], ["N", "4a", 0.4638, 0.1988, 0.4863], ["N", "4a", 0.4845, 0.3508, 0.2788], ["H", "4a", 0.1591, 0.4724, 0.064], ["H", "4a", 0.1226, 0.0826, 0.4101], ["H", "4a", 0.2111, 0.4271, 0.3919], ["H", "4a", 0.2176, 0.3321, 0.06], ["H", "4a", 0.2551, 0.2122, 0.7606], ["H", "4a", 0.3542, 0.0156, 0.989], ["H", "4a", 0.3912, 0.0819, 0.7884], ["H", "4a", 0.4427, 0.3274, 0.8299]], "relaxed_in": "r²SCAN+rVV10", "starting_structure": "a measured one from the Crystallography Open Database"}, "ground_state": {"method": "r²SCAN+rVV10", "program": "dft", "energy_above_hull_meV_per_atom": 291, "band_gap_eV": 1.6, "magnetic_order": "ferromagnetic", "kind_of_order_is_decided_in_this_method": false}, "notes_on_the_results": {"notes": ["Both edges belong to the minority spin.", "The conduction bands are as low at a point near k = (0.49, 0.02, −0.15), to within 0.01 eV.", "The remaining notes are on the crystal's structure and ground state.", "Its volume ends 6% smaller and its cell's c ends 6% shorter than in the measured structure from which it began. The calculation leaves out thermal and zero-point expansion.", "The magnetic order is undecided, since the lowest states are too close to rank with confidence.", "The gap depends on the order: in r²SCAN+rVV10 and on the same k-points, another state, with opposed spins and no net moment, has a gap that is 0.10 eV wider."]}, "run_times": {"this_property": ["HSE06 single point with band energies (62 atoms, 12 k-points, bands at 5 k-points, spin-polarised): 1.8 min on 32 vCPUs (AMD EPYC)."]}}